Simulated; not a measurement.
{"formula": "Sr2Ca3Ga2", "space_group": "C2/m", "property": "magnetic ground state among collinear orders", "method": {"name": "r²SCAN", "program": "dft", "known_error": "On metals with no moment on V to Ni or in an f shell in our tests, it told rightly whether a magnet has a net moment or is an antiferromagnet in 4 of 7, gave moments to 7 of 18 that have no magnetic order, and made weak magnets' moments several times too large. Its competing phases and elements may have used any of our builds. Put on one zero, their energies agreed within 0.13 meV per atom in nine of ten, but about one magnetic run in fifty ended in another state."}, "notes": ["The moments are spins alone, and a site's is that within a sphere whose radius is about 0.4 of its atom's shortest bond.", "The polarisation is averaged over about 0.1 eV, and is negative since it favours the spin of the negative moments."], "caution": "Some of these results are doubtful; see the notes after them.", "values": {"magnetic_order": "ferrimagnetic", "kind_of_order_is_decided_in_this_method": true, "net_moment_μB_per_formula_unit": 0.02, "magnetisation_T": 0.001, "site_moments_μB": {"Ga": 0.07}, "spin_polarisation_at_fermi_level_percent": -22, "list_of_orders": [{"order": "parallel spins", "energy_meV_per_magnetic_atom": 0}, {"order": "no moments", "energy_meV_per_magnetic_atom": 37}]}, "structure": {"cell": {"a": 13.603, "b": 4.206, "c": 9.568, "beta": 114.15}, "sites": [["Sr", "4i", 0.3432, 0, 0.1904], ["Ca", "2a", 0, 0, 0], ["Ca", "4i", 0.1286, 0, 0.4336], ["Ga", "4i", 0.3303, 0, 0.7812]], "relaxed_in": "r²SCAN", "starting_structure": "a calculated one from the Alexandria database"}, "ground_state": {"method": "r²SCAN", "program": "dft", "energy_above_hull_meV_per_atom": 50}, "notes_on_the_results": {"notes": ["By their coarse meshes of k-points, the list's energies can be several meV off.", "The sites' moments are largely cancelled by an opposed spin that is spread over the other atoms and between them. DFT often gives a metal weak moments that the real one lacks, so this one's may not be real.", "This is the lowest state found from two collinear starts. The list's distances and energies, per Ga, are from rougher runs with fewer k-points, on the structure relaxed from parallel spins. With the two compared states relaxed and with the full k-points, the best other state whose large spins aren't parallel lies 35 meV per Ga higher."]}}